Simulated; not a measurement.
{"formula": "HfCo5Al4", "space_group": "P4/mmm", "property": "Bader charges", "method": {"name": "r²SCAN, with Bader's analysis of the density", "program": "our DFT code", "known_error": "In our tests on over 100 crystals, our DFT code's and VASP's mean charges of an element differed by 0.01 e in the median, and by about 0.3 e at most, in perchlorates, where our DFT code's match a calculation with all the electrons."}, "notes": ["Sites are numbered by element in the order of the structure's list, and are given only where an element's atoms differ by 0.05 e or more.", "A Bader charge is not an oxidation state: in a salt it's usually smaller, and in an alloy it also counts how the atoms share the space.", "Our own script averages the atoms' charges, and gives any maximum of the density on a bond between two like atoms of a non-metal or metalloid to those atoms.", "Electrons between the atoms, as in an electride, count as an atom's unless the density has a maximum there.", "The values leave out spin–orbit coupling.", "The remaining notes are on the crystal's structure and ground state.", "r²SCAN puts the magnetic metals Cr, Fe and Co too low in energy beside many of their compounds, so one that has been made can seem unstable, most of all where that element is among its competing phases.", "r²SCAN can give a metal moments that are too large, or that the real one lacks, and can choose the wrong order."], "caution": "The crystal's structure or ground state is in some doubt; see the notes after the results.", "values": {"mean_charges_e": {"Hf": 1.33, "Co": -1.77, "Al": 1.88}, "charges_of_unlike_sites_e": {"Co1": -1.91, "Co2": -1.52, "Co3": -1.96, "Al1": 1.84, "Al2": 1.93}, "mean_basin_volumes_Å3": {"Hf": 12.8, "Co": 17.6, "Al": 5.7}}, "structure": {"cell": {"a": 2.904, "c": 14.645}, "sites": [["Hf", "1a", 0, 0, 0], ["Co", "1d", 0.5, 0.5, 0.5], ["Co", "2h", 0.5, 0.5, 0.116], ["Co", "2h", 0.5, 0.5, 0.3101], ["Al", "2g", 0, 0, 0.2135], ["Al", "2g", 0, 0, 0.4045]], "relaxed_in": "r²SCAN", "starting_structure": "a calculated one from the Alexandria database"}, "ground_state": {"method": "r²SCAN", "program": "our DFT code", "energy_above_hull_meV_per_atom": 78, "magnetic_order": "antiferromagnetic"}, "notes_on_the_results": {"notes": ["The remaining notes are on the crystal's structure and ground state.", "In its magnetic order, a distortion strains the crystal by up to 1.5%, which is averaged out in the structure that is given."]}, "run_times": {"this_property": ["Our DFT code, r²SCAN single point with Bader charges (20 atoms, 392 k-points, spin-polarised): 1.9 min on 16 vCPUs (AMD EPYC)."]}}